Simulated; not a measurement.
{"formula": "Sr5Au2Ge2", "space_group": "Cmce", "property": "band gap", "method": {"name": "HSE06, without phonons or spin–orbit coupling", "program": "dft", "known_error": "In our tests HSE06 closed several narrow gaps, of up to 0.3 eV, and an optical one of 0.75 eV. A zero can also be false where the real crystal has a lower symmetry."}, "values": {"band_gap_eV": 0.0, "band_gap_with_spin_orbit_eV": null}, "structure": {"cell": {"a": 16.502, "b": 8.198, "c": 8.282}, "sites": [["Sr", "4a", 0, 0, 0], ["Sr", "16g", 0.1373, 0.1729, 0.3289], ["Au", "8d", 0.2049, 0, 0], ["Ge", "8f", 0, 0.1135, 0.6128]], "relaxed_in": "r²SCAN", "starting_structure": "a calculated one from the Alexandria database"}, "ground_state": {"method": "r²SCAN", "program": "dft", "energy_above_hull_meV_per_atom": 59, "band_gap_eV": 0.0, "band_gap_with_spin_orbit_eV": 0.0, "magnetic_order": "none"}, "notes_on_the_results": {"notes": ["HSE06 with spin–orbit coupling wasn't run, since so plain a metal would have no gap with it either."]}, "run_times": {"this_property": ["HSE06 single point with band energies (18 atoms, 36 k-points, bands at 7 k-points): 63 s on 32 vCPUs (Intel Xeon)."]}}